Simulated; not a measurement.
{"formula": "La3AgSiS7", "space_group": "P6_3", "property": "point defect", "of": {"defect": "interstitial H"}, "method": {"name": "HSE06 supercell at one k-point, with the atoms held where r²SCAN left them after a search in PBEsol, and corrected for its size", "program": "VASP 6.6.1, with our DFT code for the band gap and the permittivities, and pydefect 0.10.1 for the correction", "known_error": "Hydrogen's levels were 0.09 eV from measured ones on average in eight semiconductors."}, "notes": ["Charges from +1 to −1 were calculated, in a supercell of 48 atoms whose images lie 10.5 Å apart. There, at one mean-value k-point, away from Γ, VASP relaxed eleven defect structures with PBEsol, and then, with r²SCAN, the best at each charge that the defect held. A relaxation stops, often at its first step in the second functional, once it is predicted to gain under 4 meV more in the first or 8 meV in the second, and that gain is counted. One that runs out of steps may have up to 50 meV left. The size correction (after Kumagai and Oba) uses a static permittivity of 14.9 to 15.6 by axis.", "Only its likeliest places were calculated, so a lower one may have been missed. Only the nearest neighbours are listed, so longer bonds may be left out.", "The remaining notes are on the crystal's structure and ground state.", "r²SCAN puts Cu's and Ag's filled d levels too high, so such a compound's gap is typically 0.6 to 1.1 eV too narrow, and can close."], "caution": "Some of these results are doubtful; see the notes after them.", "structure": {"cell": {"a": 10.497, "c": 5.817}, "sites": [["Ag", "2a", 0, 0, 0], ["La", "6c", 0.121, 0.3596, 0.0363], ["Si", "2b", "1/3", "2/3", 0.6251], ["S", "2b", "1/3", "2/3", 0.2638], ["S", "6c", 0.0868, 0.2637, 0.5243], ["S", "6c", 0.1194, 0.5935, 0.7659]], "relaxed_in": "r²SCAN", "starting_structure": "a measured one from the Crystallography Open Database"}, "values": {"host_band_gap_eV": 2.8, "stable_charges": [1, -1], "transition_levels": [{"charges": "+1/-1", "above_valence_band_eV": 1.65, "below_conduction_band_eV": 1.15}]}, "ground_state": {"method": "r²SCAN", "program": "our DFT code", "energy_above_hull_meV_per_atom": 0, "magnetic_order": "none"}, "notes_on_the_results": {"notes": ["VASP then ran HSE06 on three of the defect's structures and on the perfect cell, with the atoms held. Those are the states that were stable in r²SCAN or might become so, and the hybrid hasn't tested any other charge. The valence-band top is the perfect cell's highest level, moved by r²SCAN's step from its k-point to the true top, and the gap of 2.8 eV is HSE06's by our DFT code.", "As the Fermi level rises through the gap, the defect's charge goes from +1 to −1. (+1/−1) lies 1.65 eV above the valence-band top and 1.15 eV below the conduction-band bottom. It takes more than one electron at once (negative U), and there the charge 0 lies 0.77 eV higher.", "Counting from the valence-band top, the study from r²SCAN's energies, in the same gap, has (+1/−1) at 1.60 eV.", "At a charge of +1, it has 1 S at 1.35 Å. At a charge of −1, it has 2 La at 2.18 Å.", "Much of the conduction-band bottom lies on La, whose 4f levels r²SCAN misplaces, so the defect's levels are less sure than usual.", "HSE06 often makes so wide a gap too narrow, by a few tenths of an eV or, in the widest, by over 2 eV, so levels may lie further from one edge or both than is given, and one just inside the true gap may be missed."]}, "run_times": {"this_property": ["Our DFT code, r²SCAN single point (24 atoms, 36 k-points): 22 s on 4 vCPUs (AMD EPYC).", "Our DFT code, HSE06 single point with band energies (24 atoms, 36 k-points, bands at 2 k-points): 3.0 min on 32 vCPUs (AMD EPYC).", "Our DFT code, r²SCAN single point with band energies (24 atoms, 45 k-points, bands at 4 k-points): 31 s on 4 vCPUs (AMD EPYC).", "Our DFT code, r²SCAN DFPT Γ-point phonons, permittivity and Born charges with their ground state (24 atoms, 45 k-points, further k-points of its own for the field's response): 2.6 min on 16 vCPUs (AMD EPYC).", "pydefect, finite-size charge corrections, 14 runs: 2 s each on 4 vCPUs, summing to 28 s.", "Its runs, timed or not, include those on the perfect crystal, and the semilocal search for the defect's structures."]}}